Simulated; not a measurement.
{"formula": "Ti3AlC2", "space_group": "P6_3/mmc", "property": "sound speeds, the Debye temperature, and rough estimates of the thermal conductivity", "method": {"name": "Christoffel's equation for sound, starting from the crystal as relaxed in revPBE+D3", "program": "dft", "run_in": "revPBE+D3", "by_quantity": ["Debye temperature, longitudinal speed of sound, transverse speed of sound: revPBE+D3, from the elastic constants"], "in_general": "The elastic constants, from strained cells in the ground state's own method, give the speeds and the Debye temperature. Cahill's model gives the conductivity of a glass, and Slack's formula a rough one for the crystal, with no scattering calculated and the anharmonicity guessed from Poisson's ratio. In our test on 51 measured crystals, with r²SCAN's elastic constants, Slack's was typically off by a factor of 2.6, either way. The ground state's own program gives the stresses. Our own scripts fit the elastic constants to them, and apply the published formulas."}, "structure": {"cell": {"a": 3.027, "c": 18.31}, "sites": [["Ti", "2a", 0, 0, 0], ["Ti", "4f", "1/3", "2/3", 0.1286], ["Al", "2b", 0, 0, 0.25], ["C", "4f", "1/3", "2/3", 0.5697]], "relaxed_in": "revPBE+D3", "starting_structure": "a calculated one from the Materials Project"}, "values": {"longitudinal_sound_speed_of_a_polycrystal_in_km/s": 9.13, "shear_sound_speed_of_a_polycrystal_in_km/s": 5.72, "Debye_mean_of_the_sound_speeds_in_km/s": 6.3, "highest_sound_speed_in_any_direction_in_km/s": 9.34, "lowest_sound_speed_in_any_direction_in_km/s": 5.61, "acoustic_impedance_of_a_polycrystal_in_MRayl": 40.6, "Debye_temperature_from_the_elastic_constants_in_K": 816, "least_lattice_thermal_conductivity_at_300_K_by_Cahill's_model_in_W/(m_K)": 1.51, "lattice_thermal_conductivity_at_300_K_by_Slack's_formula_in_W/(m_K)": null}, "notes_on_the_results": {"notes": ["Sound, from the elastic constants by the DFT code's revPBE+D3: in a polycrystal 9.13 km/s lengthwise and 5.72 in shear, from a bulk modulus of 177 GPa, a shear modulus of 146 GPa and a density of 4.45 g/cm³. Its acoustic impedance is 40.6 MRayl.", "The three waves' speeds in km/s are 9.34, 5.87 and 5.67 along a; 8.68, 5.67 and 5.67 along c. Over all directions they range from 5.61 to 9.34.", "Debye temperature: 816 K, from a mean speed of 6.30 km/s, which is over the single crystal's directions and weights the slowest waves most.", "Cahill's model gives 1.51 W/(m K) at 300 K for the conductivity that its lattice would have as a glass, which is roughly the least that it could have.", "In revPBE+D3 it is a metal, whose electrons carry and scatter heat, so Slack's estimate is left out."]}, "run_times": {"this_calculation": ["revPBE+D3 relaxation in a fixed cell for the elastic constants, 4 runs (12 atoms, 1,936 k-points, 5 steps): 17 s to 1.8 min each on 16 vCPUs, summing to 4.3 min."]}}